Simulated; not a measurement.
{"formula": "C10H8N6O7", "space_group": "P-1", "property": "band gap", "method": {"name": "HSE06, without phonons or spin–orbit coupling, but for the values that name the coupling", "program": "dft", "known_error": ""}, "notes": ["Coordinates of k are in the reciprocal axes of the conventional cell."], "structure": {"cell": {"a": 5.689, "b": 7.87, "c": 13.555, "alpha": 86.99, "beta": 83.24, "gamma": 86.31}, "sites": [["C", "2i", 0.0476, 0.1029, 0.2943], ["C", "2i", 0.0893, 0.5064, 0.8013], ["C", "2i", 0.1099, 0.6656, 0.3411], ["C", "2i", 0.1101, 0.5805, 0.1721], ["C", "2i", 0.0962, 0.4179, 0.6318], ["C", "2i", 0.136, 0.1157, 0.1934], ["C", "2i", 0.1582, 0.9791, 0.6827], ["C", "2i", 0.1697, 0.0258, 0.853], ["C", "2i", 0.1928, 0.5031, 0.7028], ["C", "2i", 0.2277, 0.6722, 0.2402], ["H", "2i", 0.1361, 0.1565, 0.3505], ["H", "2i", 0.1684, 0.5729, 0.8559], ["H", "2i", 0.1823, 0.4152, 0.5564], ["H", "2i", 0.1932, 0.079, 0.9945], ["H", "2i", 0.2466, 0.9967, 0.6079], ["H", "2i", 0.2979, 0.1796, 0.1699], ["H", "2i", 0.4101, 0.1149, 0.7393], ["H", "2i", 0.4171, 0.1618, 0.9042], ["O", "2i", 0.0746, 0.7697, 0.4975], ["O", "2i", 0.2262, 0.4389, 0.029], ["O", "2i", 0.2762, 0.7101, 0.0265], ["O", "2i", 0.3971, 0.8146, 0.4014], ["O", "2i", 0.4138, 0.7452, 0.2122], ["O", "2i", 0.501, 0.4115, 0.411], ["O", "2i", 0.4843, 0.6682, 0.7405], ["N", "2i", 0.0312, 0.0558, 0.1218], ["N", "2i", 0.201, 0.7548, 0.4179], ["N", "2i", 0.2128, 0.5765, 0.0687], ["N", "2i", 0.2621, 0.0436, 0.7556], ["N", "2i", 0.2763, 0.0885, 0.923], ["N", "2i", 0.4053, 0.5918, 0.6752]], "relaxed_in": "r²SCAN+rVV10", "starting_structure": "a measured one from the Crystallography Open Database"}, "values": {"band_gap_eV": 2.71, "gap_type": "indirect", "valence_top_at": "zone-boundary point k = (0, 0.5, 0)", "conduction_bottom_at": "zone-boundary point k = (0.5, 0, 0.5)", "least_direct_gap_eV": 2.95, "least_direct_gap_at": "zone-boundary point k = (0, 0.5, 0)", "band_gap_with_spin_orbit_eV": 2.71}, "ground_state": {"method": "r²SCAN+rVV10", "program": "dft", "energy_above_hull_meV_per_atom": 488, "band_gap_eV": 1.97, "magnetic_order": "none"}, "notes_on_the_results": {"notes": ["Spin–orbit coupling doesn't change the gap in r²SCAN on this structure, and so is taken not to change HSE06's.", "The remaining notes are on the crystal's structure and ground state.", "Its volume ends 7% smaller than in the measured structure from which it began. The calculation leaves out thermal and zero-point expansion."]}, "run_times": {"this_property": ["HSE06 single point with band energies (62 atoms, 18 k-points, bands at 6 k-points): 77 s on 32 vCPUs (Intel Xeon).", "r²SCAN single point, 2 runs (62 atoms): 14 s (16 k-points) and 42 s (72 k-points) on 16 vCPUs (Intel Xeon).", "r²SCAN single point with band energies, 2 runs (62 atoms, 16 k-points): 32 s (bands at 44 k-points) and 40 s (bands at 71 k-points) on 16 vCPUs (Intel Xeon).", "r²SCAN+SOC single point with band energies (62 atoms, 16 k-points, with a search for the band edges over many further k-points): 22 s on 16 vCPUs (Intel Xeon).", "Together these used 81 vCPU-minutes.", "Of these, the runs added for a study of the band edges with spin–orbit coupling (methods run: r²SCAN, r²SCAN+SOC) used 40 vCPU-minutes.", "A calculation may also rest on runs that weren't added for it."]}}